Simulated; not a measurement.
{"title": "Ligand exchange on a hydrogen-ended face, on Si(100)-(2×1), with one H on each dimer atom: SiH₂I₂ binds at Si–H and loses I as HI", "sort": "ligand exchange on a hydrogen-ended face", "process": "Steps of this sort occur in a precursor's half-cycle of atomic layer deposition. These molecules and this surface are one of many combinations that were calculated for comparison, and need not be a working process.", "equation": "Si–H* + SiH₂I₂ → Si–SiH₂I* + HI", "notation": "A star marks what is bound to the surface.", "surface": "Si(100)-(2×1), with one H on each dimer atom", "molecules": ["SiH₂I₂, diiodosilane", "HI, hydrogen iodide"], "series": [{"series": "on several surfaces: SiH₂I₂ binds at X–H and loses I as HI", "what_changes": "the surface", "here": "Si(100)-(2×1), with one H on each dimer atom"}, {"series": "on Si(100)-(2×1), with one H on each dimer atom: SiH₂L₂ binds at Si–H and loses L as HL", "what_changes": "the ligand L", "here": "I"}, {"series": "on Si(100)-(2×1), with one H on each dimer atom: a precursor of Si binds at Si–H and loses I as HI", "what_changes": "the rest of the precursor", "here": "SiH₂I₂"}], "method": {"slab": "The slab was cut from the bulk crystal, with 7 atomic layers and an H-capped back. The lowest 2 layers and their H are held. The cell has r²SCAN+rVV10's own lattice constants. This is the flat monohydride, whereas a wafer that was last cleaned in HF is rougher and richer in H. For this record DFT relaxed all but the 32 held atoms of the slab's 80 (Si₅₆H₂₄), in a periodic cell of 10.87 by 10.87 Å at 90° (1.18 nm²) that is 27.5 Å high.", "dft": "Plane-wave PAW DFT in our DFT code, with a cutoff of 510 eV (around which the plane waves fade out), a 2×2 mesh of k-points shifted from Γ by 0.5 and 0.5 of a step, Gaussian smearing of 0.01 eV and a dipole correction. Each gas is one molecule in a box, at the same cutoff. Structures were converged on r²SCAN+rVV10's own forces, to 0.03 eV/Å unless a doubt says otherwise, by our optimiser, in which a learned potential only chooses the next point. Each energy is then a single point with a search for lower electronic states, magnetic ones included. The values in HSE06-D3(BJ), rev-vdW-DF2, RPBE and ωB97M-V are such single points on r²SCAN+rVV10's structures, and not those methods' own minima or saddles. RPBE has no dispersion term, so can put a state that dispersion binds, as it does a large adsorbed molecule, far too high.", "search": "Paths were searched with the potential PET-MAD (PET-MAD-S 1.6, learned from r²SCAN without spin), with D3(BJ) added. From 2 choices of reacting atoms it relaxed 224 poses with the bonds half made, tried to climb from 33 of them to saddles, and drove the bonds from 20 other starts, and found 24 paths, repeats included. A second learned potential made 178 further searches for saddles and relaxed 200 poses of the adsorbed gas. 7 of the lowest paths were then tried in DFT. The record gives one that runs downhill from the gas if there is one, and otherwise the lowest, preferring those without side reactions. Each saddle has a negative curvature in DFT, and was followed down on both sides. A lower path, or another reaction altogether, may exist. Any barrier between the gas and the path's start wasn't searched for in DFT.", "clusters": "A value “on a cluster” is the slab's in ωB97M-V, plus the named method's less ωB97M-V's on H12I2Si5, which is cut from each structure around the reacting atoms, with H on its 8 cut bonds. A gas is its own cluster. Those runs are our DFT code's, all-electron and scalar-relativistic, with the functionals in x2c-TZVPPall with added diffuse functions, and with no counterpoise correction. CCSD(T) is on restricted Hartree–Fock orbitals, with a frozen core and frozen natural orbitals, in x2c-TZVPPall, and MP2 adds the step to x2c-QZVPPall with diffuse functions, without extrapolating. Whatever the cluster leaves out, such as most of a molecule's binding by dispersion, stays the hybrid's. As a test of the cut, the change from r²SCAN+rVV10 to ωB97M-V in the barrier differs by 0.07 eV between cluster and slab, or 5% of that value.", "zero_point_terms": "They are harmonic, from the vibrations of 11 atoms at and around the reacting bonds, with all the others held. Each is for r²SCAN+rVV10's own states, and needn't suit a method whose value is between others.", "warnings": "The optimiser's points go through the program's interface for dynamics, which can warn of a trajectory's energy whenever the search jumps to an unrelated structure. A real change of electronic state at a given structure shows against its single point, and is then listed as a doubt."}, "known_errors": ["This sort of step hasn't been checked against measurements. Where 17 of our saddles' energies from the gas were set against experiments, mostly for small molecules on silicon and metals, r²SCAN+rVV10 was off by 0.38 eV on average (70% of their mean size), and too low in 16. On the same structures the error was 0.30 eV (55%) in rev-vdW-DF2, 0.28 eV (51%) in RPBE.", "In 97 random steps of this kind, searched with one potential, a second search with twice the tries found a path more than 0.1 eV lower, or one with no barrier, in 16, where barriers averaged 0.9 eV. Three slower ones hadn't ended, and neither search can find a mechanism that wasn't among its routes.", "On our structures, mostly of non-metals, VASP's single points repeated 133 of r²SCAN+rVV10's barriers to 0.008 eV on average (1% of their mean size), and 159 reaction energies to 0.012 eV (1%). A finer k-mesh moved such values by under 0.01 eV on average (under 1%), and by 0.17 eV at most.", "Energies are electronic ones, extrapolated to no smearing, with no zero-point, thermal or entropy terms and no spin–orbit coupling. They hold for this slab and coverage, and the slab's size wasn't varied for this case."], "reacting_bonds": {"site_and_mechanism": "at a SiH bonded to three Si, with that group's own hydrogen", "bonds_to_form": ["H79–I85", "Si81–Si55"], "bonds_to_break": ["Si55–H79", "Si81–I85"]}, "outcome": "One saddle was found on the path.", "values": [{"quantity": "barrier", "definition": "The energy of the saddle less that of the path's start.", "eV": {"r²SCAN+rVV10": 1.55, "CCSD(T) on a cluster": 1.74, "HSE06-D3(BJ)": 1.45, "rev-vdW-DF2": 1.46, "RPBE": 1.92, "ωB97M-V": 1.69}, "agreement": "The slab's 4 methods with dispersion span 0.24 eV, or 15% of r²SCAN+rVV10's value.", "zero_point_term_to_add_eV": {"r²SCAN+rVV10": -0.06}}, {"quantity": "saddle's energy from the gas", "definition": "The energy of the saddle less that of the reactants apart. It's negative where the saddle lies below the gas's level.", "eV": {"r²SCAN+rVV10": 1.18, "CCSD(T) on a cluster": 1.25, "HSE06-D3(BJ)": 0.83, "rev-vdW-DF2": 1.08, "RPBE": 2.24, "ωB97M-V": 1.19}, "agreement": "The slab's 4 methods with dispersion agree on the sign, and span 0.36 eV, or 31% of r²SCAN+rVV10's value. RPBE, without dispersion, has the same sign as r²SCAN+rVV10.", "zero_point_term_to_add_eV": {"r²SCAN+rVV10": -0.05}}, {"quantity": "reverse barrier", "definition": "The energy of the saddle less that of the path's end.", "eV": {"r²SCAN+rVV10": 0.95, "CCSD(T) on a cluster": 1.13, "HSE06-D3(BJ)": 0.95, "rev-vdW-DF2": 0.94, "RPBE": 1.39, "ωB97M-V": 1.03}, "agreement": "The slab's 4 methods with dispersion span 0.09 eV, or 9% of r²SCAN+rVV10's value.", "zero_point_term_to_add_eV": {"r²SCAN+rVV10": 0.0}}, {"quantity": "largest rise", "definition": "Each method's own largest rise from one state to a later one, between the reactants and the products, among the states that it calculated. In r²SCAN+rVV10 it's from the path's start to the saddle.", "eV": {"r²SCAN+rVV10": 1.55, "CCSD(T) on a cluster": 1.74, "HSE06-D3(BJ)": 1.45, "rev-vdW-DF2": 1.46, "RPBE": 2.24, "ωB97M-V": 1.69}, "agreement": "The slab's 4 methods with dispersion span 0.24 eV, or 15% of r²SCAN+rVV10's value.", "zero_point_term_to_add_eV": {"r²SCAN+rVV10": -0.06}}, {"quantity": "adsorption energy", "definition": "The energy of the path's start less that of the reactants apart. It's negative where the gas binds, before it reacts. Only places near the reacting sites were searched.", "eV": {"r²SCAN+rVV10": -0.37, "CCSD(T) on a cluster": -0.49, "HSE06-D3(BJ)": -0.62, "rev-vdW-DF2": -0.38, "RPBE": 0.32, "ωB97M-V": -0.5}, "agreement": "The slab's 4 methods with dispersion agree on the sign, and span 0.25 eV, or 68% of r²SCAN+rVV10's value. RPBE, without dispersion, has the opposite sign to r²SCAN+rVV10.", "zero_point_term_to_add_eV": {"r²SCAN+rVV10": 0.01}}, {"quantity": "reaction energy", "definition": "The energy of the products apart less that of the reactants apart. It's negative where the step releases energy. The surface after was relaxed from this path's end, and may not be in its lowest form.", "eV": {"r²SCAN+rVV10": 0.43, "CCSD(T) on a cluster": 0.32, "HSE06-D3(BJ)": 0.18, "rev-vdW-DF2": 0.35, "RPBE": 0.79, "ωB97M-V": 0.37}, "agreement": "The slab's 4 methods with dispersion agree on the sign, and span 0.25 eV, or 58% of r²SCAN+rVV10's value. RPBE, without dispersion, has the same sign as r²SCAN+rVV10.", "zero_point_term_to_add_eV": {"r²SCAN+rVV10": -0.08}}, {"quantity": "reaction energy before anything leaves", "definition": "The energy of the path's end less that of the reactants apart.", "eV": {"r²SCAN+rVV10": 0.23, "CCSD(T) on a cluster": 0.12, "HSE06-D3(BJ)": -0.12, "rev-vdW-DF2": 0.14, "RPBE": 0.85, "ωB97M-V": 0.16}, "agreement": "The slab's 4 methods with dispersion disagree on the sign, and span 0.35 eV, or 152% of r²SCAN+rVV10's value. RPBE, without dispersion, has the same sign as r²SCAN+rVV10.", "zero_point_term_to_add_eV": {"r²SCAN+rVV10": -0.05}}, {"quantity": "desorption energy of what leaves", "definition": "The energy of the products apart less that of the path's end. It includes the surface's relaxation afterwards, and no barrier to it was searched for.", "eV": {"r²SCAN+rVV10": 0.21, "CCSD(T) on a cluster": 0.2, "HSE06-D3(BJ)": 0.3, "rev-vdW-DF2": 0.21, "RPBE": -0.07, "ωB97M-V": 0.2}, "agreement": "The slab's 4 methods with dispersion agree on the sign, and span 0.10 eV, or 48% of r²SCAN+rVV10's value. RPBE, without dispersion, has the opposite sign to r²SCAN+rVV10.", "zero_point_term_to_add_eV": {"r²SCAN+rVV10": -0.02}}], "rate_constants": {"about": "log₁₀ of rates in s⁻¹ over one saddle at one site, by harmonic transition-state theory. Each takes its method's energies, and r²SCAN+rVV10's quantum vibrations of the atoms that the zero-point terms cover, with those under 50 cm⁻¹ raised to that. The spread is that of the methods with dispersion. It isn't the whole error, since tunnelling, other paths, anharmonic motion and the other atoms' entropy are left out. None is given where a barrier is too low for the theory, or from a molecule that the method binds by under 3kT. They haven't been checked against measurements, and aren't rates of growth or etching.", "tables": [{"of": "From the gas over the saddle. It's for a free site and an ideal gas at 1 Torr, and holds while adsorbed molecules mostly desorb again. None is given where they would mostly fill the site.", "rates": [{"celsius": 100, "log10_per_second": {"r²SCAN+rVV10": -15.4, "CCSD(T) on a cluster": -16.3, "HSE06-D3(BJ)": -10.6, "rev-vdW-DF2": -14.0, "RPBE": -29.7, "ωB97M-V": -15.5}, "spread_in_decades": 5.7}, {"celsius": 200, "log10_per_second": {"r²SCAN+rVV10": -11.9, "CCSD(T) on a cluster": -12.7, "HSE06-D3(BJ)": -8.2, "rev-vdW-DF2": -10.8, "RPBE": -23.2, "ωB97M-V": -12.0}, "spread_in_decades": 4.5}, {"celsius": 300, "log10_per_second": {"r²SCAN+rVV10": -9.6, "CCSD(T) on a cluster": -10.3, "HSE06-D3(BJ)": -6.5, "rev-vdW-DF2": -8.8, "RPBE": -19.0, "ωB97M-V": -9.7}, "spread_in_decades": 3.8}, {"celsius": 400, "log10_per_second": {"r²SCAN+rVV10": -8.0, "CCSD(T) on a cluster": -8.5, "HSE06-D3(BJ)": -5.4, "rev-vdW-DF2": -7.3, "RPBE": -16.0, "ωB97M-V": -8.1}, "spread_in_decades": 3.1}]}, {"of": "From the path's start over the saddle. The molecule can desorb instead, so this doesn't rank gases by how readily they react.", "rates": [{"celsius": 100, "log10_per_second": {"r²SCAN+rVV10": -7.3, "CCSD(T) on a cluster": -9.8, "HSE06-D3(BJ)": -5.9, "rev-vdW-DF2": -6.1, "RPBE": null, "ωB97M-V": -9.2}, "spread_in_decades": 3.9}, {"celsius": 200, "log10_per_second": {"r²SCAN+rVV10": -3.0, "CCSD(T) on a cluster": -5.0, "HSE06-D3(BJ)": -1.9, "rev-vdW-DF2": -2.0, "RPBE": null, "ωB97M-V": -4.5}, "spread_in_decades": 3.1}, {"celsius": 300, "log10_per_second": {"r²SCAN+rVV10": -0.2, "CCSD(T) on a cluster": -1.8, "HSE06-D3(BJ)": 0.7, "rev-vdW-DF2": 0.6, "RPBE": null, "ωB97M-V": -1.4}, "spread_in_decades": 2.5}, {"celsius": 400, "log10_per_second": {"r²SCAN+rVV10": 1.8, "CCSD(T) on a cluster": 0.4, "HSE06-D3(BJ)": 2.5, "rev-vdW-DF2": 2.5, "RPBE": null, "ωB97M-V": 0.7}, "spread_in_decades": 2.1}]}, {"of": "Backwards from the path's end over the saddle. The molecule can desorb instead, so this doesn't rank gases by how readily they react.", "rates": [{"celsius": 100, "log10_per_second": {"r²SCAN+rVV10": -0.8, "CCSD(T) on a cluster": -3.2, "HSE06-D3(BJ)": -0.8, "rev-vdW-DF2": -0.6, "RPBE": null, "ωB97M-V": -1.8}, "spread_in_decades": 2.6}, {"celsius": 200, "log10_per_second": {"r²SCAN+rVV10": 1.8, "CCSD(T) on a cluster": 0.0, "HSE06-D3(BJ)": 1.9, "rev-vdW-DF2": 2.0, "RPBE": null, "ωB97M-V": 1.1}, "spread_in_decades": 2.0}, {"celsius": 300, "log10_per_second": {"r²SCAN+rVV10": 3.6, "CCSD(T) on a cluster": 2.1, "HSE06-D3(BJ)": 3.6, "rev-vdW-DF2": 3.7, "RPBE": null, "ωB97M-V": 2.9}, "spread_in_decades": 1.6}, {"celsius": 400, "log10_per_second": {"r²SCAN+rVV10": 4.8, "CCSD(T) on a cluster": 3.5, "HSE06-D3(BJ)": 4.9, "rev-vdW-DF2": 4.9, "RPBE": null, "ωB97M-V": 4.3}, "spread_in_decades": 1.4}]}]}, "notes": ["A separate search over sites and conformers found no product of this equation alone that lies more than 0.05 eV below this path's."], "states": {"about": "All of these are r²SCAN+rVV10's, unless a key names another method. An atom's number is its place in the cell, and a bonded neighbour is any atom within about 1.3 times the sum of the covalent radii, which at a saddle can be a mere contact. Energies count from the surface before the step, with any arriving gas far away. An imaginary wavenumber is from DFT's curvature along a direction that the optimiser's model gave, so its size is a lower limit. Stiff vibrations are the harmonic ones above 1300 cm⁻¹, of the atoms around the reacting bonds alone. Bader's charges are left out where their basins were doubtful, and on a slab with covalent bonds between like atoms, where their signs can mislead. Löwdin's are on another scale, and are too positive by the electrons that their orbitals miss, as their mean shows. A slab's gap and edges are those of the whole thin slab at its k-points, surface states and underside included, so they aren't the material's own. Those points omit Γ, so they can overstate even the slab's gap, and serve only to compare states. Where a molecule has no bound empty level, its LUMO is a state of its box. The dipole is the whole cell's, and is positive where its positive end is on top.", "in_order": [{"state": "the surface before the step", "is": "a minimum", "lengths_Å": {"Si55–H79": 1.49}, "stiff_vibrations_per_cm": [2155, 2161], "bonded_neighbours_Å": {"Si55": "H79 1.49, Si42 2.36, Si47 2.36, Si54 2.41", "H79": "Si55 1.49"}, "loewdin_charges_e": {"Si55": 0.15, "H79": -0.04, "mean of all atoms": 0.04}, "gap_eV": {"r²SCAN+rVV10": 1.69, "HSE06-D3(BJ)": 2.12}, "band_edges_from_the_vacuum_eV": {"r²SCAN+rVV10": {"highest_filled": -5.24, "lowest_empty": -3.56}, "HSE06-D3(BJ)": {"highest_filled": -5.49, "lowest_empty": -3.37}}, "dipole_e_Å": 0.04}, {"state": "the arriving gas", "is": "a molecule of SiH₂I₂", "lengths_Å": {"Si81–I85": 2.44}, "stiff_vibrations_per_cm": [2246, 2263], "bonded_neighbours_Å": {"Si81": "H82 1.48, H83 1.48, I85 2.44, I84 2.44", "I85": "Si81 2.44"}, "loewdin_charges_e": {"Si81": 0.59, "I85": -0.1, "mean of all atoms": 0.06}, "homo_lumo_gap_eV": {"r²SCAN+rVV10": 4.9, "HSE06-D3(BJ)": 5.47}}, {"state": "the path's start", "is": "a minimum", "energy_eV": -0.37, "lengths_Å": {"H79–I85": 3.2, "Si81–Si55": 4.04, "Si55–H79": 1.49, "Si81–I85": 2.44}, "stiff_vibrations_per_cm": [2156, 2168, 2224, 2256], "bonded_neighbours_Å": {"Si55": "H79 1.49, Si47 2.35, Si42 2.36, Si54 2.40", "H79": "Si55 1.49", "Si81": "H82 1.48, H83 1.48, I84 2.44, I85 2.44", "I85": "Si81 2.44"}, "loewdin_charges_e": {"Si55": 0.16, "H79": -0.07, "Si81": 0.56, "I85": -0.09, "mean of all atoms": 0.04}, "gap_eV": {"r²SCAN+rVV10": 1.68, "HSE06-D3(BJ)": 2.12}, "dipole_e_Å": -0.03}, {"state": "the saddle", "is": "a saddle", "energy_eV": 1.18, "lengths_Å": {"H79–I85": 2.4, "Si81–Si55": 2.69, "Si55–H79": 1.73, "Si81–I85": 3.42}, "angles_deg": {"Si55–H79–I85": 139, "Si81–I85–H79": 26, "H79–Si55–Si81": 36, "I85–Si81–Si55": 78}, "imaginary_wavenumber_per_cm": 218, "stiff_vibrations_per_cm": [1525, 2157, 2181, 2280], "bonded_neighbours_Å": {"Si55": "H79 1.73, Si42 2.34, Si47 2.35, Si54 2.41, Si81 2.69", "H79": "Si81 1.63, Si55 1.73", "Si81": "H82 1.47, H83 1.49, H79 1.63, I84 2.41, Si55 2.69", "I85": "none"}, "loewdin_charges_e": {"Si55": 0.19, "H79": 0.01, "Si81": 0.63, "I85": -0.5, "mean of all atoms": 0.04}, "gap_eV": {"r²SCAN+rVV10": 1.53, "HSE06-D3(BJ)": 1.97}, "dipole_e_Å": -0.15}, {"state": "the path's end", "is": "a minimum", "energy_eV": 0.23, "lengths_Å": {"H79–I85": 1.63, "Si81–Si55": 2.33, "Si55–H79": 4.95, "Si81–I85": 4.44}, "stiff_vibrations_per_cm": [2118, 2147, 2200, 2220], "bonded_neighbours_Å": {"Si55": "Si81 2.33, Si47 2.36, Si42 2.36, Si54 2.41", "H79": "I85 1.63", "Si81": "H82 1.48, H83 1.48, Si55 2.33, I84 2.48", "I85": "H79 1.63"}, "loewdin_charges_e": {"Si55": 0.0, "H79": 0.08, "Si81": 0.43, "I85": -0.07, "mean of all atoms": 0.04}, "gap_eV": {"r²SCAN+rVV10": 1.69, "HSE06-D3(BJ)": 2.12}, "dipole_e_Å": -0.13}, {"state": "the surface after the step", "is": "a minimum", "lengths_Å": {"Si81–Si55": 2.34}, "stiff_vibrations_per_cm": [2151, 2200, 2215], "bonded_neighbours_Å": {"Si55": "Si81 2.34, Si47 2.36, Si42 2.36, Si54 2.41", "Si81": "H82 1.48, H83 1.48, Si55 2.34, I84 2.46"}, "loewdin_charges_e": {"Si55": 0.0, "Si81": 0.44, "mean of all atoms": 0.04}, "gap_eV": {"r²SCAN+rVV10": 1.69, "HSE06-D3(BJ)": 2.12}, "band_edges_from_the_vacuum_eV": {"r²SCAN+rVV10": {"highest_filled": -5.37, "lowest_empty": -3.68}, "HSE06-D3(BJ)": {"highest_filled": -5.62, "lowest_empty": -3.5}}, "dipole_e_Å": -0.04}, {"state": "the leaving gas", "is": "a molecule of HI", "lengths_Å": {"H79–I85": 1.61}, "stiff_vibrations_per_cm": [2320], "bonded_neighbours_Å": {"H79": "I85 1.61", "I85": "H79 1.61"}, "loewdin_charges_e": {"H79": 0.11, "I85": -0.04, "mean of all atoms": 0.04}, "homo_lumo_gap_eV": {"r²SCAN+rVV10": 5.62, "HSE06-D3(BJ)": 6.19}}]}, "structures": {"about": "Positions in Å of the reacting groups and the atoms that hold them, with the vacuum along +z. The slab is periodic in its plane, so two bonded atoms may be printed a cell apart. The minima and saddles are r²SCAN+rVV10's.", "the path's start": "Si42 6.87 9.43 13.74; Si47 9.59 12.15 13.72; Si54 10.39 8.64 14.92; Si55 8.69 10.34 14.93; H79 8.38 10.68 16.35; Si81 7.48 12.79 17.90; H82 8.70 12.20 18.50; H83 7.69 13.17 16.49; I84 6.90 14.80 19.14; I85 5.70 11.12 18.02", "the saddle": "Si42 6.81 9.41 13.78; Si47 9.60 12.20 13.70; Si54 10.41 8.61 14.92; Si55 8.72 10.32 14.78; H79 7.80 10.71 16.19; Si81 8.89 11.10 17.34; H82 8.56 10.07 18.34; H83 10.34 11.09 17.02; I84 8.35 13.37 17.95; I85 5.51 10.81 16.89", "the path's end": "Si42 6.86 9.44 13.75; Si47 9.61 12.16 13.72; Si54 10.39 8.63 14.90; Si55 8.70 10.35 14.93; H79 5.75 12.00 18.54; Si81 8.62 10.85 17.20; H82 7.70 10.00 18.00; H83 9.99 10.73 17.75; I84 7.98 13.20 17.64; I85 4.53 10.98 18.94"}, "run_times": ["search for the step's paths with the learned potential PET-MAD and D3(BJ) (85 atoms): 6,055 s on 16 vCPUs (AMD EPYC).", "first guesses at the step's saddles with the learned potential PET-MAD and D3(BJ) (85 atoms): 518 s on 16 vCPUs (AMD EPYC).", "searches for saddles and their ends with a learned potential, and not DFT, 3 runs (85 atoms): 20 to 380 s each on one shared H100.", "turning groups about their bonds, with no energies: 2 s on 4 vCPUs (AMD EPYC).", "relaxations with a learned potential, and not DFT, 2 runs (83 to 85 atoms): 12 to 17 s each on one shared H100.", "checks of the proposed structures with the learned potential PET-MAD and D3(BJ), 2 runs (85 atoms): 23 to 105 s each on 8 vCPUs (AMD EPYC).", "r²SCAN+rVV10 relaxation in our DFT code, with the learned potential PET-MAD choosing the steps, 10 runs (80 to 85 atoms): 26 to 175 s each on 16 vCPUs (AMD EPYC, AMD EPYC 9755, Intel Xeon, Intel Xeon 6975P-C).", "r²SCAN+rVV10 single point in our DFT code, with a search for lower electronic states, 13 runs (80 to 85 atoms): 51 to 121 s each on 16 vCPUs (AMD EPYC, Intel Xeon).", "r²SCAN+rVV10 relaxation of a molecule in our DFT code, with the learned potential PET-MAD choosing the steps, 2 runs (2 to 5 atoms): 16 to 34 s each on 8 vCPUs (AMD EPYC, Intel Xeon).", "r²SCAN+rVV10 single point of a molecule in our DFT code, with a search for lower electronic states, 2 runs (2 to 5 atoms): 17 to 26 s each on 8 vCPUs (AMD EPYC, Intel Xeon).", "r²SCAN+rVV10 search for saddles and their ends in our DFT code, with the learned potential PET-MAD choosing the steps (85 atoms): 2,837 s on 16 vCPUs (AMD EPYC 9755).", "search for the lowest product with the learned potential PET-MAD and D3(BJ) (85 atoms): 291 s on 16 vCPUs (AMD EPYC).", "rev-vdW-DF2 single point of a molecule in our DFT code, with a search for lower electronic states, 2 runs (2 to 5 atoms): 11 to 22 s each on 8 vCPUs (AMD EPYC).", "RPBE single point of a molecule in our DFT code, with a search for lower electronic states, 2 runs (2 to 5 atoms): 7 to 13 s each on 8 vCPUs (AMD EPYC, Intel Xeon).", "HSE06-D3(BJ) single point of a molecule in our DFT code, with a search for lower electronic states, 2 runs (2 to 5 atoms): 11 to 25 s each on 8 vCPUs (AMD EPYC).", "ωB97M-V single point of a molecule in our DFT code, with a search for lower electronic states, 2 runs (2 to 5 atoms): 33 to 81 s each on 8 vCPUs (AMD EPYC).", "rev-vdW-DF2 single point in our DFT code, with a search for lower electronic states (80 atoms): 31 s on 16 vCPUs (AMD EPYC).", "RPBE single point in our DFT code, with a search for lower electronic states (80 atoms): 25 s on 16 vCPUs (AMD EPYC).", "HSE06-D3(BJ) single point in our DFT code, with a search for lower electronic states (80 atoms): 15 s on one H200.", "ωB97M-V single point in our DFT code, with a search for lower electronic states (80 atoms): 31 s on one H200.", "rev-vdW-DF2 single points on 4 structures in our DFT code, with a search for lower electronic states (85 atoms): 371 s on 16 vCPUs (AMD EPYC).", "RPBE single points on 4 structures in our DFT code, with a search for lower electronic states (85 atoms): 307 s on 16 vCPUs (Intel Xeon).", "HSE06-D3(BJ) single points on 4 structures in our DFT code, with a search for lower electronic states (85 atoms): 863 s on 16 vCPUs (AMD EPYC).", "ωB97M-V single points on 4 structures in our DFT code, with a search for lower electronic states (85 atoms): 4,024 s on 16 vCPUs (AMD EPYC).", "r²SCAN+rVV10 force constants by finite differences in our DFT code, 5 runs (80 to 85 atoms): 186 to 721 s each on 16 vCPUs (AMD EPYC, Intel Xeon).", "r²SCAN+rVV10 force constants by finite differences in our DFT code, 2 runs (2 to 5 atoms): 22 to 90 s each on 8 vCPUs (AMD EPYC).", "single points of a molecule or a capped cluster in HSE06-D3(BJ), ωB97M-V, r²SCAN+rVV10, in a triple-zeta basis, in our DFT code, 7 runs (2 to 19 atoms): 7 to 66 s each on 8 vCPUs (AMD EPYC, Intel Xeon).", "CCSD(T) of a molecule or a capped cluster in a triple-zeta basis, with MP2 in a quadruple-zeta one, in our DFT code, 3 runs (2 to 14 atoms): 12 to 36 s each on 8 vCPUs (AMD EPYC, Intel Xeon).", "CCSD(T) of a molecule or a capped cluster in a triple-zeta basis, with MP2 in a quadruple-zeta one, in our DFT code, 4 runs (17 to 19 atoms): 110 to 401 s each on 16 vCPUs (Intel Xeon)."]}